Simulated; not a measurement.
{"material": "amorphous Ti₀.₇Sc₀.₃O₁.₅₉N₀.₁₈ on monolayer MoS₂", "family": "amorphous insulators on monolayer channels", "design": {"channel": "MoS2", "host": "Ti", "guest": "Sc", "share": 0.3, "nitrogen": 0.1}, "what": "one periodic stack of amorphous Ti₀.₇Sc₀.₃O₁.₅₉N₀.₁₈ and monolayer MoS₂, with two interfaces", "formula": "Mo12Sc13Ti30H8N9O70S24", "method": "A stack is periodic, with one perfect trigonal prismatic sheet of 12 formula units between the two faces of a film of the insulator. The film was melted and quenched alone by the learned potential PET-MAD, with every mass set to 25 u, and four hydrogens on each face, which extra anions balance (two H₂O in an oxide). Restraints kept it within 21 Å, the anions apart, and each hydrogen on an anion near its face. That potential, with D3's dispersion, laid the sheet on the film and set the stack's height. Then r²SCAN+rVV10 relaxed its atoms for up to about eight steps at Γ, and r²SCAN at one other k-point lined up the sheet and the film's middle by the potentials at their atoms. The insulator's edges are medians over 6 cells of the glass alone, which PET-MAD quenched and r²SCAN relaxed. They are from PBE0 with 1/ε∞ of exact exchange, in one snapshot of PET-MAD's zero-point and 300 K vibrations. The sheet is cut from the 2H crystal, as r²SCAN+rVV10 relaxes that. Its edges are the free sheet's in HSE06, each moved as spin–orbit coupling moves r²SCAN's. The code is our DFT code, but for the crystal, the spin–orbit shifts and the glass's ε∞, which are VASP's.", "check_against_measurements": {"summary": "This method failed its check, against 20 barriers for holes by photoemission on MoS₂ and WS₂ of one or more layers. A change of insulator was 1.31 eV off (root mean square), where 0.5 was allowed and predicting no change gives 1.28. The values were 1.0 eV off, and the worst, one each of TiO₂ and ZnO, 2.5 eV. Three changes of channel on silica were 0.95 eV off, against 0.57. Six conduction edges by internal photoemission were from 0.4 eV too low to 1.4 eV too high. These figures are from before hydrogen was tethered to the anions in the melt. The channel's gap, which the barrier for electrons subtracts, is unchecked, as are the density, the permittivity and the bonds.", "properties": {}}, "caveats": ["The barriers rest on the dipoles of the film's faces, which the potential and the assumed amount of hydrogen set, and the standard errors leave that out. The potential feels no long-range field, and nothing keeps a film unpolarised. So a stack's barriers are for the film's middle, between faces whose own can differ by 2 eV. An insulator that is grown on a sheet may meet it quite differently, and its screening of the sheet's gap isn't included.", "A stack has a gap if r²SCAN gives it over 0.3 eV at its one k-point. The others are averaged in, and the mean is unsound if they are the majority.", "By our own rule, a cell is partly crystallised if its cations' strongest Bragg peak is over half a perfect crystal's. Glassy ones have 0.15 to 0.4 of it, and some lie between.", "The hybrid's gaps of these glasses can miss those of real films by about 2 eV either way. Silica's is 9.9 eV against a measured 8.9 (Afanas'ev and Stesmans, 2000).", "The quick quench leaves defects in some films, such as molecules of water, or silicon with under four anions."], "against_photoemission": "This very pair wasn't compared. In the check's TiO₂ on monolayer MoS₂, the barrier for holes is within 0.1 eV of one group's measured value. In the check's TiO₂ on multilayer MoS₂, the barrier for holes is 2.49 eV above one group's measured value. Those two groups' measurements conflict by about 2.5 eV, once the calculated change with thickness is allowed for. Nitrogen moves the valence edge, and this design may miss by another amount.", "this_stack": {"electron_barrier_ev": 0.8, "hole_barrier_ev": 1.217, "r2scan_gap_at_one_k_point_ev": 2.092}, "mean_of_all_stacks": {"electron_barrier_ev": 0.881, "hole_barrier_ev": 1.134, "percent_with_a_gap": 100.0}, "partly_crystallised": false, "strongest_bragg_peak_of_the_cations": 0.262, "closest_pair_across_without_hydrogen": {"atoms": "S–O", "angstrom": 2.96}, "hydrogens_on_no_anion": 0, "oxygens_with_two_or_more_hydrogens": 1, "quench_ps": 14.7, "structure_from_learned_potential": {"lattice_angstrom": [[11.0, 0.0, 0.0], [-5.5, 9.526, 0.0], [0.0, 0.0, 22.892]], "sites_fractional": [["Mo", 0.177, 0.6557, 0.0656], ["S", 0.8449, 0.3236, 0.9982], ["S", 0.8468, 0.3252, 0.1339], ["Mo", 0.3424, 0.9876, 0.0655], ["S", 0.0109, 0.6567, 0.9973], ["S", 0.0113, 0.6595, 0.133], ["Mo", 0.1779, 0.1565, 0.0645], ["S", 0.8459, 0.8245, 0.996], ["S", 0.8453, 0.8244, 0.1321], ["Mo", 0.3441, 0.4893, 0.0644], ["S", 0.012, 0.1578, 0.9966], ["S", 0.0118, 0.1563, 0.1325], ["Mo", 0.5117, 0.8237, 0.0648], ["S", 0.1771, 0.4898, 0.997], ["S", 0.178, 0.4893, 0.1331], ["Mo", 0.5115, 0.325, 0.0649], ["S", 0.1788, 0.9901, 0.9966], ["S", 0.1768, 0.9903, 0.1328], ["Mo", 0.6803, 0.6577, 0.0639], ["S", 0.3448, 0.323, 0.9965], ["S", 0.3442, 0.3236, 0.1327], ["Mo", 0.8456, 0.9902, 0.0642], ["S", 0.5122, 0.6571, 0.9968], ["S", 0.5137, 0.6573, 0.1309], ["Mo", 0.6792, 0.1565, 0.0663], ["S", 0.3432, 0.8212, 0.998], ["S", 0.3446, 0.8225, 0.1335], ["Mo", 0.845, 0.4914, 0.0656], ["S", 0.5114, 0.1546, 0.9995], ["S", 0.5097, 0.1577, 0.1323], ["Mo", 0.0112, 0.8243, 0.0644], ["S", 0.6792, 0.4899, 0.9966], ["S", 0.678, 0.4923, 0.1326], ["Mo", 0.0124, 0.3233, 0.0653], ["S", 0.678, 0.9912, 0.997], ["S", 0.6799, 0.989, 0.1326], ["O", 0.7302, 0.1529, 0.452], ["Ti", 0.9081, 0.8691, 0.6693], ["Sc", 0.524, 0.3233, 0.5097], ["O", 0.4072, 0.6819, 0.8734], ["O", 0.2509, 0.875, 0.7799], ["O", 0.2032, 0.2064, 0.6918], ["O", 0.119, 0.2191, 0.577], ["O", 0.3071, 0.4847, 0.4495], ["N", 0.9544, 0.9752, 0.7357], ["O", 0.2385, 0.706, 0.6586], ["Ti", 0.8647, 0.5852, 0.4074], ["O", 0.5454, 0.2557, 0.8744], ["Ti", 0.8477, 0.5284, 0.5614], ["O", 0.2969, 0.8083, 0.295], ["O", 0.6337, 0.4787, 0.4425], ["Ti", 0.9044, 0.3468, 0.767], ["Ti", 0.7288, 0.6708, 0.4888], ["O", 0.8599, 0.2104, 0.2944], ["O", 0.2252, 0.4347, 0.6429], ["Ti", 0.4833, 0.6434, 0.8145], ["Sc", 0.6221, 0.5653, 0.6389], ["Ti", 0.8091, 0.2595, 0.6322], ["O", 0.6629, 0.3284, 0.2476], ["N", 0.2469, 0.5902, 0.5479], ["Ti", 0.8051, 0.1486, 0.3678], ["O", 0.7494, 0.3571, 0.5197], ["O", 0.8858, 0.2099, 0.5581], ["Ti", 0.3864, 0.6883, 0.3135], ["O", 0.9898, 0.8442, 0.824], ["Ti", 0.5943, 0.8156, 0.4047], ["Ti", 0.6127, 0.8757, 0.6069], ["Sc", 0.6724, 0.4253, 0.8205], ["O", 0.0288, 0.5621, 0.2613], ["Ti", 0.5857, 0.0163, 0.4966], ["O", 0.0485, 0.7015, 0.5862], ["O", 0.7845, 0.4559, 0.3451], ["Ti", 0.4712, 0.481, 0.4137], ["Ti", 0.3651, 0.3066, 0.7447], ["N", 0.4949, 0.8961, 0.4368], ["Ti", 0.919, 0.0478, 0.5565], ["O", 0.2128, 0.5961, 0.3606], ["O", 0.2469, 0.9318, 0.558], ["Ti", 0.2447, 0.7468, 0.5782], ["Ti", 0.5918, 0.3072, 0.3183], ["O", 0.6998, 0.9592, 0.5346], ["Sc", 0.4159, 0.091, 0.8195], ["O", 0.6269, 0.1473, 0.6049], ["Sc", 0.2249, 0.5212, 0.7225], ["Sc", 0.1702, 0.5674, 0.4524], ["O", 0.5466, 0.0316, 0.2455], ["O", 0.5404, 0.6875, 0.598], ["O", 0.8584, 0.8549, 0.5145], ["O", 0.0481, 0.5286, 0.7392], ["O", 0.5431, 0.8619, 0.3265], ["O", 0.4499, 0.8877, 0.573], ["O", 0.3671, 0.4656, 0.7734], ["O", 0.3198, 0.0123, 0.3958], ["Sc", 0.9976, 0.6172, 0.674], ["Sc", 0.8582, 0.3822, 0.2716], ["O", 0.3624, 0.7041, 0.7675], ["O", 0.2529, 0.1219, 0.7898], ["Ti", 0.3118, 0.1776, 0.3724], ["Sc", 0.4546, 0.9939, 0.3364], ["O", 0.9547, 0.487, 0.4404], ["Ti", 0.0898, 0.3906, 0.5826], ["N", 0.4586, 0.3826, 0.34], ["Ti", 0.4291, 0.0692, 0.5985], ["O", 0.9881, 0.0951, 0.4818], ["O", 0.3921, 0.4237, 0.5528], ["Sc", 0.9517, 0.9447, 0.4222], ["Ti", 0.0291, 0.8356, 0.5374], ["Ti", 0.3038, 0.7752, 0.8436], ["O", 0.5769, 0.9108, 0.6846], ["O", 0.9352, 0.2053, 0.6645], ["N", 0.842, 0.1365, 0.7774], ["O", 0.5158, 0.2948, 0.7689], ["O", 0.8068, 0.5657, 0.6384], ["O", 0.0732, 0.3772, 0.4978], ["O", 0.0166, 0.9495, 0.5972], ["O", 0.8343, 0.5885, 0.7714], ["O", 0.8075, 0.7306, 0.41], ["O", 0.3746, 0.937, 0.8797], ["O", 0.0221, 0.7176, 0.3695], ["Ti", 0.1242, 0.6762, 0.3189], ["Ti", 0.2893, 0.9461, 0.4714], ["O", 0.782, 0.9676, 0.3888], ["O", 0.6397, 0.1757, 0.3534], ["O", 0.1128, 0.9364, 0.4691], ["O", 0.7809, 0.3092, 0.7062], ["Ti", 0.8795, 0.3114, 0.4816], ["O", 0.3656, 0.5856, 0.2501], ["Sc", 0.1488, 0.2681, 0.4466], ["O", 0.453, 0.4006, 0.6733], ["O", 0.4841, 0.6334, 0.3636], ["O", 0.2204, 0.7617, 0.4786], ["O", 0.1313, 0.6603, 0.8725], ["N", 0.5612, 0.6791, 0.4702], ["O", 0.8343, 0.3814, 0.8291], ["Ti", 0.0184, 0.1717, 0.7237], ["O", 0.6222, 0.589, 0.8293], ["O", 0.7995, 0.9413, 0.6259], ["O", 0.37, 0.0234, 0.6701], ["Ti", 0.287, 0.2947, 0.618], ["O", 0.4709, 0.103, 0.5023], ["O", 0.5297, 0.0112, 0.7792], ["O", 0.3995, 0.2181, 0.586], ["O", 0.6605, 0.5292, 0.5526], ["Sc", 0.3723, 0.869, 0.713], ["O", 0.7356, 0.7233, 0.6976], ["O", 0.9649, 0.2697, 0.4043], ["O", 0.413, 0.1462, 0.3061], ["O", 0.0902, 0.3355, 0.7661], ["N", 0.9011, 0.6531, 0.4976], ["Ti", 0.6642, 0.9778, 0.7573], ["O", 0.0378, 0.8125, 0.6988], ["N", 0.9545, 0.4422, 0.6062], ["N", 0.3609, 0.2794, 0.4431], ["O", 0.6485, 0.8258, 0.7971], ["Sc", 0.7949, 0.7528, 0.7861], ["Ti", 0.4139, 0.5869, 0.5289], ["Ti", 0.1087, 0.9328, 0.7684], ["O", 0.125, 0.1237, 0.3784], ["H", 0.4353, 0.4162, 0.3022], ["H", 0.4228, 0.607, 0.2152], ["H", 0.637, 0.0372, 0.2476], ["H", 0.5668, 0.1237, 0.2317], ["H", 0.0652, 0.5627, 0.8653], ["H", 0.5663, 0.2318, 0.9123], ["H", 0.9213, 0.6098, 0.7905], ["H", 0.8671, 0.1234, 0.8193]]}, "structure_after_r2scan": {"lattice_angstrom": [[11.0, 0.0, 0.0], [-5.5, 9.526, 0.0], [0.0, 0.0, 22.892]], "sites_fractional": [["Mo", 0.1885, 0.6514, 0.0648], ["S", 0.8553, 0.3187, 0.9973], ["S", 0.8571, 0.3205, 0.1344], ["Mo", 0.3541, 0.9833, 0.0648], ["S", 0.0214, 0.6514, 0.9966], ["S", 0.0226, 0.6543, 0.1325], ["Mo", 0.1898, 0.1524, 0.064], ["S", 0.8568, 0.82, 0.995], ["S", 0.856, 0.8191, 0.132], ["Mo", 0.355, 0.4851, 0.0637], ["S", 0.023, 0.1533, 0.996], ["S", 0.023, 0.1514, 0.1324], ["Mo", 0.5222, 0.8194, 0.0644], ["S", 0.1878, 0.4851, 0.9958], ["S", 0.1894, 0.4851, 0.1327], ["Mo", 0.5226, 0.3204, 0.064], ["S", 0.19, 0.9854, 0.9957], ["S", 0.1883, 0.9854, 0.1326], ["Mo", 0.6907, 0.653, 0.0632], ["S", 0.3558, 0.319, 0.9953], ["S", 0.3559, 0.3196, 0.1324], ["Mo", 0.8561, 0.9857, 0.0639], ["S", 0.5227, 0.653, 0.9958], ["S", 0.5241, 0.6522, 0.1307], ["Mo", 0.6898, 0.1522, 0.066], ["S", 0.3544, 0.8169, 0.997], ["S", 0.3551, 0.8176, 0.1334], ["Mo", 0.8555, 0.4861, 0.0651], ["S", 0.5229, 0.15, 0.9985], ["S", 0.5201, 0.1533, 0.1318], ["Mo", 0.0225, 0.8196, 0.0639], ["S", 0.6906, 0.4857, 0.9953], ["S", 0.6885, 0.4875, 0.1321], ["Mo", 0.0228, 0.3191, 0.0649], ["S", 0.6887, 0.9868, 0.9962], ["S", 0.6903, 0.9843, 0.1328], ["O", 0.7284, 0.1557, 0.4522], ["Ti", 0.9039, 0.8642, 0.6699], ["Sc", 0.5197, 0.3246, 0.5103], ["O", 0.3998, 0.6795, 0.8745], ["O", 0.2488, 0.878, 0.7807], ["O", 0.2012, 0.21, 0.6916], ["O", 0.1126, 0.2188, 0.578], ["O", 0.3041, 0.486, 0.4491], ["N", 0.9529, 0.9763, 0.7345], ["O", 0.235, 0.7074, 0.6588], ["Ti", 0.8649, 0.589, 0.4059], ["O", 0.5417, 0.2548, 0.8749], ["Ti", 0.8446, 0.532, 0.562], ["O", 0.2955, 0.8096, 0.2924], ["O", 0.6294, 0.4803, 0.4426], ["Ti", 0.9014, 0.3483, 0.7675], ["Ti", 0.7262, 0.6703, 0.488], ["O", 0.8487, 0.2023, 0.2948], ["O", 0.22, 0.436, 0.6432], ["Ti", 0.4785, 0.6443, 0.8156], ["Sc", 0.6206, 0.57, 0.6394], ["Ti", 0.804, 0.2591, 0.6326], ["O", 0.6603, 0.3269, 0.2479], ["N", 0.2437, 0.592, 0.5474], ["Ti", 0.8012, 0.1474, 0.3694], ["O", 0.7454, 0.3581, 0.5208], ["O", 0.8821, 0.2118, 0.5588], ["Ti", 0.3871, 0.6915, 0.3133], ["O", 0.9859, 0.8478, 0.8252], ["Ti", 0.589, 0.8169, 0.4061], ["Ti", 0.6092, 0.8744, 0.6071], ["Sc", 0.6678, 0.4263, 0.8222], ["O", 0.0273, 0.5561, 0.2614], ["Ti", 0.5827, 0.0192, 0.4972], ["O", 0.0486, 0.7033, 0.5855], ["O", 0.7831, 0.4585, 0.3442], ["Ti", 0.4668, 0.4799, 0.4134], ["Ti", 0.3637, 0.3105, 0.7441], ["N", 0.4889, 0.8962, 0.4389], ["Ti", 0.9145, 0.0475, 0.5569], ["O", 0.2131, 0.6001, 0.3599], ["O", 0.2448, 0.9331, 0.5573], ["Ti", 0.2425, 0.749, 0.5778], ["Ti", 0.5886, 0.3098, 0.3184], ["O", 0.6972, 0.9624, 0.5355], ["Sc", 0.411, 0.0911, 0.8197], ["O", 0.6215, 0.1497, 0.6061], ["Sc", 0.2209, 0.5229, 0.723], ["Sc", 0.1664, 0.5691, 0.4514], ["O", 0.5525, 0.0354, 0.245], ["O", 0.5358, 0.687, 0.598], ["O", 0.8571, 0.8556, 0.514], ["O", 0.0452, 0.5321, 0.7401], ["O", 0.5403, 0.8656, 0.3278], ["O", 0.4477, 0.8906, 0.5732], ["O", 0.3626, 0.4683, 0.7726], ["O", 0.3154, 0.012, 0.3946], ["Sc", 1.0, 0.6214, 0.6738], ["Sc", 0.8542, 0.3786, 0.273], ["O", 0.3589, 0.7068, 0.7688], ["O", 0.2501, 0.124, 0.7891], ["Ti", 0.307, 0.1773, 0.3718], ["Sc", 0.45, 0.9966, 0.3339], ["O", 0.9506, 0.4866, 0.4391], ["Ti", 0.0859, 0.3924, 0.5826], ["N", 0.4536, 0.3847, 0.3395], ["Ti", 0.4244, 0.0698, 0.599], ["O", 0.9845, 0.097, 0.482], ["O", 0.387, 0.4237, 0.5519], ["Sc", 0.9489, 0.9456, 0.4225], ["Ti", 0.0296, 0.84, 0.5379], ["Ti", 0.2985, 0.7742, 0.8441], ["O", 0.5732, 0.9111, 0.6845], ["O", 0.9245, 0.1991, 0.6648], ["N", 0.8389, 0.1362, 0.7777], ["O", 0.5129, 0.2976, 0.7693], ["O", 0.8135, 0.5861, 0.6378], ["O", 0.0688, 0.3792, 0.4977], ["O", 0.0144, 0.9488, 0.5978], ["O", 0.8285, 0.59, 0.774], ["O", 0.8071, 0.7311, 0.4098], ["O", 0.3734, 0.9372, 0.8794], ["O", 0.0228, 0.7191, 0.3682], ["Ti", 0.1236, 0.6768, 0.317], ["Ti", 0.2879, 0.9469, 0.4705], ["O", 0.7782, 0.9667, 0.3908], ["O", 0.6339, 0.1789, 0.3544], ["O", 0.1111, 0.9386, 0.4688], ["O", 0.7808, 0.3155, 0.706], ["Ti", 0.875, 0.3145, 0.4827], ["O", 0.3736, 0.5892, 0.2502], ["Sc", 0.1433, 0.269, 0.4461], ["O", 0.4506, 0.4029, 0.6726], ["O", 0.4815, 0.6361, 0.3649], ["O", 0.2149, 0.7617, 0.4784], ["O", 0.1241, 0.6601, 0.8717], ["N", 0.5609, 0.6821, 0.4711], ["O", 0.8316, 0.383, 0.8298], ["Ti", 0.0135, 0.1718, 0.7236], ["O", 0.6166, 0.5898, 0.8304], ["O", 0.7957, 0.9361, 0.6255], ["O", 0.3631, 0.0223, 0.6703], ["Ti", 0.2825, 0.295, 0.618], ["O", 0.4681, 0.1054, 0.5022], ["O", 0.5268, 0.0155, 0.7779], ["O", 0.3941, 0.2186, 0.5859], ["O", 0.6575, 0.5293, 0.553], ["Sc", 0.3681, 0.87, 0.7138], ["O", 0.7285, 0.7234, 0.7006], ["O", 0.964, 0.2693, 0.4032], ["O", 0.4094, 0.1486, 0.305], ["O", 0.0848, 0.3369, 0.7656], ["N", 0.9, 0.6536, 0.4979], ["Ti", 0.66, 0.9791, 0.7573], ["O", 0.0362, 0.8132, 0.7006], ["N", 0.9515, 0.444, 0.607], ["N", 0.3581, 0.279, 0.4425], ["O", 0.6425, 0.8277, 0.7979], ["Sc", 0.7904, 0.755, 0.788], ["Ti", 0.409, 0.5867, 0.528], ["Ti", 0.1049, 0.9351, 0.7694], ["O", 0.1205, 0.1235, 0.3782], ["H", 0.4296, 0.42, 0.3023], ["H", 0.4363, 0.6101, 0.2171], ["H", 0.6437, 0.0437, 0.2509], ["H", 0.5741, 0.129, 0.2325], ["H", 0.053, 0.5636, 0.8646], ["H", 0.5663, 0.2273, 0.9111], ["H", 0.9174, 0.6092, 0.7904], ["H", 0.8629, 0.1227, 0.8196]]}, "definitions": "The barrier for holes is the channel's valence edge less the insulator's, and that for electrons is the insulator's conduction edge less the channel's. By our own rule, the glass's valence edge passes over one filled level for every 20 anions, which in oxides usually puts it 0.2 to 0.7 eV under the highest, and with nitrogen can put it further. Its conduction edge passes over up to as many empty levels that are spread over fewer than ten atoms.", "run_times": ["r²SCAN and HSE06 on the channel in our DFT code, 2 runs (3 to 12 atoms): 8 to 30 s each on 16 vCPUs (AMD EPYC, Intel Xeon).", "melt, quench and vibrations of the glass with PET-MAD, 6 runs (102 atoms): 2,116 to 2,300 s each on 4 vCPUs (AMD EPYC).", "r²SCAN relaxation of the glass in our DFT code, 6 runs (102 atoms): 143 to 603 s each on 16 vCPUs (AMD EPYC, Intel Xeon).", "levels of the glass in our DFT code, once with HSE06 and twice with dielectric-dependent PBE0, 6 runs (102 atoms): 251 to 407 s each on 16 vCPUs (AMD EPYC, Intel Xeon).", "melt and quench of the film with PET-MAD, 16 runs (130 atoms): 1,699 to 2,487 s each on 4 vCPUs (AMD EPYC).", "relaxation of the sheet on the film with PET-MAD and D3, 16 runs (166 atoms): 475 to 849 s each on 4 vCPUs (AMD EPYC).", "r²SCAN+rVV10 relaxation of the stack in our DFT code, 16 runs (166 atoms): 68 to 219 s each on 16 vCPUs (AMD EPYC, Intel Xeon)."]}